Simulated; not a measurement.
{"formula": "Pt2B", "space_group": "P6_3/mmc", "property": "shifts of the vibrations at Γ with pressure", "method": {"name": "harmonic modes at Γ, from force constants by perturbation theory in r²SCAN, in cells with 2% less and more volume, with the shape and atoms relaxed", "program": "The DFT code, with our own scripts for the modes and their slopes", "known_error": "In our only test on a metal, Sb, the slope was nearly twice the measured one, while in 14 insulators without moments, half of 62 measured slopes, all under 10 cm⁻¹ per GPa, were met within 0.4."}, "notes": ["A Grüneisen parameter is −d ln ν/d ln V, and a slope is that times the frequency over the bulk modulus, both at zero pressure and 0 K.", "A line whose frequency is imaginary or zero is given no shift.", "Under 50 cm⁻¹ neither a Grüneisen parameter nor a slope counts as a value, since a small error in the forces can change them much.", "In our tests, two codes' Grüneisen parameters differed by up to 0.15 for lines above 170 cm⁻¹, and mostly by up to 0.4 for those from 90 to 150, and none under 90 was compared. For a line near 90 cm⁻¹ that pressure softens fast, they were −5.9 and −4.4.", "A negative frequency is an imaginary one.", "The k-points can move a metal's low modes far: in our tests a denser mesh raised one by half in one metal, and made a large imaginary one real in another.", "The values leave out spin–orbit coupling.", "The remaining notes are on the crystal's structure and ground state.", "A real form can lie above another if it is made at high pressure or temperature. DFT can also misrank two forms, as r²SCAN puts rutile above anatase, and hcp Co above bcc."], "caution": "Some of these results are doubtful; see the notes after them.", "values": {"highest_mode_slope_cm-1_per_GPa": 5.5, "highest_mode_gruneisen_parameter": 2.46, "least_gruneisen_parameter_of_modes_from_50_cm-1": 0.8, "modes": [{"frequency_cm-1": -13, "symmetry": "E2g", "allowed_in": "Raman", "gruneisen_parameter": null, "slope_cm-1_per_GPa": null, "kinetic_energy_and_motion": "Pt 98%"}, {"frequency_cm-1": 40, "symmetry": "E1g", "allowed_in": "Raman", "gruneisen_parameter": null, "slope_cm-1_per_GPa": null, "kinetic_energy_and_motion": "Pt 100%"}, {"frequency_cm-1": 64, "symmetry": "E2u", "allowed_in": "neither Raman nor infrared", "gruneisen_parameter": 2.6, "slope_cm-1_per_GPa": 0.7, "kinetic_energy_and_motion": "Pt 100%"}, {"frequency_cm-1": 118, "symmetry": "B1g", "allowed_in": "neither Raman nor infrared", "gruneisen_parameter": 3.5, "slope_cm-1_per_GPa": 1.8, "kinetic_energy_and_motion": "Pt 98%"}, {"frequency_cm-1": 161, "symmetry": "B2u", "allowed_in": "neither Raman nor infrared", "gruneisen_parameter": 0.8, "slope_cm-1_per_GPa": 0.6, "kinetic_energy_and_motion": "Pt 100%"}, {"frequency_cm-1": 201, "symmetry": "A1g", "allowed_in": "Raman", "gruneisen_parameter": 1.53, "slope_cm-1_per_GPa": 1.3, "kinetic_energy_and_motion": "Pt 100%"}, {"frequency_cm-1": 418, "symmetry": "E2g", "allowed_in": "Raman", "gruneisen_parameter": 1.93, "slope_cm-1_per_GPa": 3.5, "kinetic_energy_and_motion": "B 98%; stretches Pt–B"}, {"frequency_cm-1": 434, "symmetry": "E1u", "allowed_in": "infrared", "gruneisen_parameter": 1.87, "slope_cm-1_per_GPa": 3.5, "kinetic_energy_and_motion": "B 97%; stretches Pt–B"}, {"frequency_cm-1": 496, "symmetry": "A2u", "allowed_in": "infrared", "gruneisen_parameter": 2.65, "slope_cm-1_per_GPa": 5.7, "kinetic_energy_and_motion": "B 97%; stretches Pt–B"}, {"frequency_cm-1": 516, "symmetry": "B1g", "allowed_in": "neither Raman nor infrared", "gruneisen_parameter": 2.46, "slope_cm-1_per_GPa": 5.5, "kinetic_energy_and_motion": "B 98%; stretches Pt–B"}], "bulk_modulus_GPa": 231, "percent_change_of_axes_for_1_percent_of_volume": {"a": 0.39, "c": 0.22}}, "structure": {"cell": {"a": 2.928, "c": 10.333}, "sites": [["Pt", "4f", "1/3", "2/3", 0.6162], ["B", "2c", "1/3", "2/3", 0.25]], "relaxed_in": "r²SCAN", "starting_structure": "a calculated one from the Materials Project"}, "ground_state": {"method": "r²SCAN", "program": "dft", "energy_above_hull_meV_per_atom": 91, "magnetic_order": "none"}, "notes_on_the_results": {"notes": ["If it's really a metal, free electrons largely hide the infrared lines.", "The lowest frequency is too near zero to tell whether the crystal would distort, since for such a vibration a real one under 44 cm⁻¹ can't be told from an imaginary one.", "Its harmonic spectrum, by frozen waves, has a mode of 11i cm⁻¹ at Γ, so the crystal may distort at 0 K, and all of this is for the undistorted structure.", "The remaining notes are on the crystal's structure and ground state.", "The crystal lies 91 meV per atom above another structure of this formula, one built by analogy with a form of Pd₂B, in space group Pnnm."]}, "run_times": {"this_property": ["r²SCAN relaxation in a fixed cell, 5 runs (6 atoms, 1,445 k-points): from 7 s (1 step) to 9 s (3 steps) on 16 vCPUs (AMD EPYC), summing to 41 s.", "r²SCAN DFPT Γ-point phonons with their ground state, 3 runs (6 atoms, 1,445 k-points): 1.9 to 2.1 min each on 16 vCPUs (AMD EPYC), summing to 6.1 min.", "Together these used 1.8 vCPU-hours."]}}